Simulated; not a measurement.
{"formula": "Ho2ZrS5", "space_group": "Pnma", "property": "refractive index and optical absorption", "method": {"name": "r²SCAN by independent particles, moved to HSE06's gap, without excitons, local fields, phonons or spin–orbit coupling", "program": "our DFT code", "known_error": "We have no test with 4f electrons held in the core, and in our tests on 54 other crystals with direct gaps over 1.2 eV, it missed the refractive index measured below the gap by 3% on average."}, "notes": ["The 4f electrons of Ho are held in the core, so every transition from or to them is missing, and the real crystal can absorb light below these onsets.", "The onsets share the error of HSE06's gap. In our tests on six semiconductors with 4f electrons in the core, HSE06's gap was narrower than the measured one, mostly an edge of absorption, by 0.35 eV on average and by up to 0.6.", "The remaining notes are on the crystal's structure and ground state.", "Ho is calculated as trivalent, with its 4f electrons held in the core, so their moment and levels are left out. Its PAW file is pslibrary's, regenerated with an added f projector that was set by agreement with VASP.", "The gap in r²SCAN is typically 20 to 30% too narrow, by our tests."], "caution": "Some of these results are doubtful; see the notes after them.", "values": {"refractive_index_at_long_wavelengths": 2.81, "electronic_permittivity": 7.91, "refractive_index_at_589_nm": 3.06, "refractive_index_at_589_nm_by_polarisation": {"along a": 3.03, "along b": 3.13, "along c": 3.03}, "birefringence_at_long_wavelengths": 0.067, "birefringence_at_589_nm": 0.1, "abbe_number": null, "onset_of_direct_absorption_at_1_per_μm_eV": 2.51, "onset_above_band_gap_eV": 0.47, "onset_of_direct_absorption_at_10_per_μm_eV": 3.02, "direct_absorption_at_589_nm_per_μm": 0.08, "efficiency_of_an_ideal_solar_cell_0.5_μm_thick_by_direct_absorption_percent": 10.8}, "structure": {"cell": {"a": 11.565, "b": 7.702, "c": 7.233}, "sites": [["Ho", "8d", 0.1794, 0.0028, 0.0189], ["Zr", "4c", 0.4943, 0.25, 0.078], ["S", "4c", 0.2086, 0.25, 0.3068], ["S", "4c", 0.3184, 0.25, 0.8291], ["S", "4c", 0.4974, 0.25, 0.4502], ["S", "8d", 0.0962, 0.0369, 0.6596]], "relaxed_in": "r²SCAN", "starting_structure": "a calculated one from the Materials Project"}, "ground_state": {"method": "r²SCAN", "program": "our DFT code", "energy_above_hull_meV_per_atom": 0, "magnetic_order_without_4f_moments": "none"}, "notes_on_the_results": {"notes": ["Every transition is moved up by 0.48 eV, which makes the least direct gap 2.04 eV, as in HSE06. That is also its band gap.", "The transition across r²SCAN's least direct gap, at Γ, is weak: its Kane energy 2|p|²/m is 0.08 eV, as a mean over polarisations (0.00 along a, 0.00 along b and 0.24 along c). The first transition at that point whose mean Kane energy is 1 eV or more lies 0.92 eV higher.", "Direct absorption that is under 1 per μm, but can still matter in a thick piece, begins at the least direct gap of 2.04 eV.", "Some polarisation reaches 1 per μm at 2.40 eV, and at 2.71 eV all of them do, a spread of 0.31 eV. By axis, it is first reached at 2.56 eV along a, 2.40 eV along b and 2.71 eV along c. In between, the strongest absorption falls back to 1.2 per μm, at 2.64 eV.", "Up to 9 eV, the mean ε₂, smoothed by 0.1 eV, has a peak of 13 at 5.6 eV.", "Light of 589 nm lies above the direct gap, so the index there is the real part of a complex one, which we haven't tested and which can change fast with the wavelength. The mean index rises by 0.2484 from 656 to 486 nm, for an Abbe number of 8.3, which doesn't count, since the crystal absorbs at or near those wavelengths.", "Sunlight (AM1.5G) offers 13.7 mA/cm² above the band gap of 2.04 eV, of which a film 500 nm thick on a mirror, with no reflection at its front, absorbs 6.8. With only the radiative loss of a perfect absorber with that gap, a film's efficiency would be 10.8%."]}, "run_times": {"this_property": ["Our DFT code, HSE06 single point with band energies (32 atoms, 18 k-points, bands at 4 k-points): 5.5 min on 32 vCPUs (AMD EPYC).", "Our DFT code, r²SCAN single point with independent-particle optics (32 atoms, 24 k-points, 311 bands, k·p interpolation between the k-points): 3.5 min on 4 vCPUs (AMD EPYC).", "Our DFT code, r²SCAN single point with independent-particle optics (32 atoms, 24 k-points, 1 k-point for the optics, 111 empty bands): 56 s on 4 vCPUs (AMD EPYC).", "Together these used 3.2 vCPU-hours."]}}